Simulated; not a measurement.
{"material": "amorphous Fe₇₇B₁₃Nb₁₀", "nominal_atomic_percent": {"B": 13.0, "Fe": 77.0, "Nb": 10.0}, "how_its_cells_were_made": "The learned potential PET-OMat-S 1.0 cooled 4 melts of about 100 atoms (starting temperature 2900 to 3200 K) at 79 to 89 K/ps, with its pressure corrected to DFT's, to 45% of their starting temperature, and then to 300 K in a few ps. VASP, in r²SCAN at one k-point, with collinear spin from a ferromagnetic start, then relaxed each glass's atoms and volume at 0 K. So fast a quench leaves more disorder than a real glass has, and the composition may really crystallise or unmix.", "cell": "Number 4 of 4. One cell's values scatter about the glass's.", "atoms_in_the_cell": {"B": 14, "Fe": 79, "Nb": 10}, "structure": {"method": "A learned potential's quench, relaxed in r²SCAN by VASP.", "cubic_cell_side_angstrom": 10.62, "positions_angstrom": {"B": [[7.69, 8.36, 2.98], [0.14, 10.21, 4.36], [8.8, 8.51, 6.18], [4.33, 5.76, 4.5], [8.99, 0.69, 8.14], [8.51, 6.28, 8.74], [1.94, 0.78, 1.88], [10.57, 4.53, 0.67], [1.23, 6.16, 3.31], [8.06, 1.59, 5.14], [2.65, 1.14, 7.24], [10.22, 6.82, 3.35], [8.01, 4.63, 3.32], [1.03, 7.41, 8.38]], "Fe": [[3.29, 0.13, 0.29], [6.03, 0.85, 4.36], [8.13, 4.41, 9.48], [7.32, 7.64, 7.42], [9.57, 8.29, 1.65], [5.07, 8.89, 6.77], [4.93, 1.83, 10.28], [8.85, 6.13, 0.29], [3.67, 8.43, 10.11], [7.54, 2.61, 3.24], [2.16, 10.33, 3.77], [2.42, 4.91, 4.53], [7.05, 5.09, 7.12], [9.6, 2.09, 6.69], [2.29, 6.4, 9.98], [3.09, 6.95, 3.15], [7.93, 9.83, 1.24], [8.26, 0.07, 3.54], [5.48, 9.86, 0.41], [4.36, 9.23, 4.49], [8.37, 6.45, 2.55], [9.98, 1.75, 4.05], [7.64, 2.64, 7.89], [2.81, 3.03, 6.27], [0.52, 3.63, 5.55], [4.27, 6.64, 0.92], [5.64, 6.82, 5.81], [3.13, 7.3, 5.53], [2.02, 4.73, 1.77], [4.54, 4.72, 6.36], [0.02, 0.02, 2.33], [6.39, 2.83, 5.87], [7.08, 2.76, 0.19], [8.76, 3.86, 1.4], [9.41, 8.59, 4.14], [4.56, 6.21, 8.37], [6.58, 6.25, 9.65], [9.8, 6.94, 7.36], [8.54, 3.7, 5.24], [5.76, 3.87, 8.83], [0.49, 0.55, 7.96], [5.7, 7.09, 3.34], [2.92, 2.48, 1.08], [1.05, 2.93, 7.88], [10.6, 5.51, 9.3], [10.41, 7.85, 9.92], [3.82, 0.95, 5.35], [6.99, 8.82, 5.03], [6.69, 7.72, 1.14], [0.42, 2.6, 1.56], [1.06, 8.27, 3.51], [5.18, 2.81, 2.1], [8.03, 8.33, 9.82], [1.61, 9.45, 9.1], [3.41, 4.02, 8.5], [3.01, 7.94, 7.86], [9.4, 9.27, 8.02], [2.85, 9.83, 6.54], [4.82, 1.95, 7.49], [4.16, 4.38, 0.1], [9.57, 4.53, 7.3], [6.51, 1.0, 1.72], [6.08, 9.56, 2.87], [6.25, 4.83, 4.34], [1.16, 1.07, 5.72], [9.38, 10.52, 5.87], [4.47, 3.12, 4.4], [8.93, 1.39, 1.32], [9.79, 10.22, 10.22], [0.37, 6.24, 5.28], [4.12, 0.66, 2.62], [5.72, 8.45, 9.02], [1.04, 0.97, 10.59], [3.98, 8.84, 2.02], [1.58, 3.88, 10.15], [0.55, 6.53, 1.33], [2.75, 1.79, 9.16], [4.2, 4.85, 2.64], [4.19, 10.42, 8.56]], "Nb": [[1.56, 8.95, 1.05], [0.73, 8.69, 6.21], [2.09, 2.47, 3.63], [7.01, 0.12, 6.81], [8.33, 6.37, 5.08], [1.77, 5.53, 7.19], [10.31, 4.46, 3.26], [6.5, 5.01, 1.43], [9.76, 2.51, 9.61], [7.21, 0.48, 9.61]]}}, "density": {"method": "The volume that VASP's r²SCAN gave after the learned potential's quench.", "known_error": "Against 31 measured amorphous metals it was 3% high on average, and its root-mean-square error in a change was 9%.", "g_per_cm3": 7.61}}